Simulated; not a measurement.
{"formula": "Nb2Ru5B2Sb", "space_group": "P4/mbm", "property": "relaxed structure and formation energy", "method": {"name": "r²SCAN", "program": "dft", "known_error": "On alloys and other crystals with few anions or none in our tests, it missed measured formation enthalpies by 0.05 eV per atom and volumes by 1.5% on average. Its competing phases and elements may have used any of our builds. Put on one zero, their energies agreed within 0.13 meV per atom in nine of ten, but about one magnetic run in fifty ended in another state."}, "notes": ["A learned potential took the relaxation's first steps, and DFT finished it. No distortion of lower symmetry was looked for, except any that an order of spins or orbitals brings, so the crystal may be unstable against one.", "The values with spin–orbit coupling rest on a further run, with no atom moved. All the others leave it out.", "The hull is built from a list of measured and predicted phases of these elements, in the same method. Most of those were relaxed by a learned potential and then loosely by DFT, which in a few left the potential's cell as it was.", "In our tests the cohesive energies of 22 transition metals missed by 0.4 eV per atom on average, and a compound carries its elements' errors in proportion.", "The states at the Fermi level are averaged over about 0.1 eV.", "A label such as Ru1 counts that element's sites, in the structure's order.", "Our list of phases has no other structure of this formula, so none was compared."], "structure": {"cell": {"a": 9.452, "c": 2.986}, "sites": [["Nb", "4g", 0.1756, 0.6756, 0], ["Ru", "2c", 0, 0.5, 0.5], ["Ru", "8j", 0.0703, 0.2199, 0.5], ["B", "4g", 0.3788, 0.8788, 0], ["Sb", "2a", 0, 0, 0]], "relaxed_in": "r²SCAN", "before_relaxation": {"source": "a guess, made by putting other elements into another crystal's structure, and relaxing or resizing it with learned potentials", "space_group": "P4/mbm", "cell": {"a": 9.413, "c": 3.025}, "sites": [["Nb", "4g", 0.1743, 0.6743, 0], ["Ru", "2c", 0, 0.5, 0.5], ["Ru", "8j", 0.0721, 0.2203, 0.5], ["B", "4g", 0.3786, 0.8786, 0], ["Sb", "2a", 0, 0, 0]]}}, "values": {"formation_energy_eV_per_atom": -0.461, "energy_above_hull_meV_per_atom": 0, "cohesive_energy_eV_per_atom": 6.39, "band_gap_eV": 0.0, "states_at_fermi_level_per_eV_per_atom": 0.19, "unenhanced_sommerfeld_coefficient_mJ_per_K2_per_mol_of_atoms": 0.46, "density_g_per_cm3": 10.39, "volume_Å3_per_atom": 13.34, "magnetic_order": "none", "formation_energy_with_spin_orbit_eV_per_atom": -0.458, "band_gap_with_spin_orbit_eV": 0.0, "states_at_fermi_level_with_spin_orbit_per_eV_per_atom": 0.2, "dimensions_of_bonding": 3, "is_polar": false, "nearest_neighbours_Å": {"Ru–B": 2.17, "Ru–Sb": 2.64, "Nb–B": 2.72}, "neighbours": {"Nb": "3 B (1 at 2.72 and 2 at 2.85 Å), 10 Ru (2 at 2.78, 4 at 2.86 and 4 at 2.93 Å) and 2 Nb at 2.99 Å", "Ru1": "4 B at 2.20 Å, 6 Ru (4 at 2.73 and 2 at 2.99 Å) and 4 Nb at 2.78 Å", "Ru2": "2 B at 2.17 Å (87° apart), 2 Sb at 2.64 Å, 6 Ru at 2.73 to 3.09 Å and 4 Nb (2 at 2.86 and 2 at 2.93 Å)", "B": "6 Ru (4 at 2.17 and 2 at 2.20 Å) and 3 Nb (1 at 2.72 and 2 at 2.85 Å)", "Sb": "8 Ru at 2.64 Å and 2 Sb at 2.99 Å"}, "shortest_distances_of_other_pairs_Å": {"Nb–Sb": 3.49}, "lowest_mixture_of_other_formulas": [{"formula": "Nb3Ru5B2", "space_group": "P4/mbm", "share_of_atoms": 0.667, "formation_energy_eV_per_atom": -0.517, "structure_is_from": "the Materials Project"}, {"formula": "RuSb2", "space_group": "Pnnm", "share_of_atoms": 0.15, "formation_energy_eV_per_atom": -0.286, "structure_is_from": "the Materials Project"}, {"formula": "RuB", "space_group": "P-6m2", "share_of_atoms": 0.133, "formation_energy_eV_per_atom": -0.356, "structure_is_by_analogy": true}, {"formula": "Ru", "share_of_atoms": 0.05}], "energy_above_that_mixture_meV_per_atom": -26}, "notes_on_the_results": {"notes": ["The formation energy is relative to bcc Nb, hcp Ru, α-rhombohedral B and rhombohedral Sb.", "The relaxed crystal is itself among the listed phases, one built by analogy with a form of Nb₂Ru₅SiB₂.", "No lower state came from starting with parallel spins.", "Its electrons could fill whole bands, but these overlap the next by at least 1.45 eV."]}, "run_times": {"relaxation_and_ground_state": ["The learned potential PET-MAD, first guess at the structure, which DFT may not use (20 atoms): 10 s on 4 vCPUs (AMD EPYC).", "r²SCAN single point, 4 runs (20 atoms): from 12 s (126 k-points, light settings) to 26 s (126 k-points, spin-polarised, light settings) on 4 vCPUs (AMD EPYC), summing to 82 s.", "r²SCAN single point (20 atoms, 324 k-points): 9 s on 16 vCPUs (AMD EPYC).", "r²SCAN relaxation (20 atoms, 144 k-points, 5 steps): 19 s on 16 vCPUs (Intel Xeon).", "r²SCAN single point with band energies (20 atoms, 162 k-points, bands at 114 k-points): 30 s on 16 vCPUs (Intel Xeon).", "r²SCAN single point with density of states (20 atoms, 90 k-points, 720-point k-mesh for the density of states): 14 s on 16 vCPUs (AMD EPYC).", "r²SCAN+SOC single point with density of states (20 atoms, 90 k-points, 720-point k-mesh for the density of states): 1.9 min on 16 vCPUs (AMD EPYC).", "Together these used 57 vCPU-minutes."]}}